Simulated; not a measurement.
{"series": "A molecule breaks one of a surface atom's bonds (the etchant: CF₄; the proton's relay: none; the surface: α-cristobalite SiO₂(101) with 4.9 F per nm²; the site: 1; the atom's end groups at first: F; the kind of bond: one to the solid; the earlier steps' gas: HF)", "what_changes": "the number of earlier steps on that atom", "about": "These values are gathered from the members' own records, and the series may have further members that aren't given here. A pair of members is compared in the methods that have both. The methods disagree on it if two put it in opposite orders, each by more than any stated margin, and it's otherwise too close to tell if one is within that margin. Signs are counted likewise. A percentage is null where the mean size is within the margin. Agreement between methods doesn't show that they're right.", "quantities": [{"quantity": "the barrier from the lowest earlier minimum on the surface to the saddle, in eV", "methods_and_checks": ["Plane-wave PAW DFT on slabs in VASP 6.6.1, with no zero-point terms. A learned potential proposed the structures, r²SCAN+rVV10 converged them, and any other method is a single point on those. Where 17 saddles from the same search were set against experiments, mostly for small molecules on silicon and metals, r²SCAN+rVV10's energy from the gas was off by 0.38 eV on average (70% of their mean size), and too low in 16. Against seven measured activation energies of eliminations from silanes, halodisilanes and germanes in the gas, r²SCAN+rVV10 with zero-point terms was off by 0.18 eV on average (8%), and missed our mark on the changes between like reactions (0.28 eV off, or about 100% of their mean size). On those molecules ωB97M-V (7%) and CCSD(T) (5%) met our marks. The highest step of one atom's removal didn't predict the measured activation energies of eight whole etches of Si and SiO₂, and missed our mark. Three of those, all by halogens or their atoms, had a stage for which no path to a stable product was found, and the other five were off by 0.8 eV on average (about 80%). These checks, and any counts of repeated searches, are from calculations in our DFT code, another code. The quickest 26 of 28 steps that were searched afresh in both codes had the same sort of outcome, though in one a search found only a part of the path. Their r²SCAN+rVV10 barriers and other energies differed by a mean 0.018 eV (under 2%), and by at most 0.05 eV but for two reaction energies (0.13 and 0.28 eV), whose searches probably found different products. The other 2 weren't compared. RPBE has no dispersion term, so can put a state that dispersion binds, as it does a large adsorbed molecule, far too high. The methods' agreement is therefore also counted without it. A value “on a cluster” is a hybrid's on the slab, corrected to the named method on a cluster that is cut from it, and so isn't independent of that hybrid's."], "members": [{"member": "0, (*O)₃SiF, bond to *O (a back bond)", "r²SCAN+rVV10": 3.37, "CCSD(T) on a cluster": 3.85, "HSE06-D3(BJ)": 3.7, "rev-vdW-DF2": 3.21, "RPBE": 3.56, "ωB97M-V on a cluster": 3.64}, {"member": "1, (*O)₂SiF₂, bond to *O (a back bond)", "r²SCAN+rVV10": 3.26, "CCSD(T) on a cluster": 3.72, "HSE06-D3(BJ)": 3.63, "rev-vdW-DF2": 3.16, "RPBE": 3.63, "ωB97M-V on a cluster": 3.53}, {"member": "2, (*O)SiF₃, bond to *O (a back bond)", "r²SCAN+rVV10": 3.44, "CCSD(T) on a cluster": 3.87, "HSE06-D3(BJ)": 3.82, "rev-vdW-DF2": 3.45, "RPBE": 4.11, "ωB97M-V on a cluster": 3.7}], "agreement": {"margin": 0.03, "all methods but CCSD(T) on a cluster and RPBE and ωB97M-V on a cluster": {"on_each_member's_sign": {"agree": 3, "disagree": 0}, "on_each_pair's_order": {"agree": 3, "disagree": 0}}, "all methods": {"on_each_member's_sign": {"agree": 3, "disagree": 0}, "on_each_pair's_order": {"agree": 1, "disagree": 1, "too_close_to_tell": 1}}, "HSE06-D3(BJ) against r²SCAN+rVV10": {"on_each_member's_sign": {"agree": 3, "disagree": 0}, "on_each_pair's_order": {"agree": 3, "disagree": 0}, "mean_difference": 0.36, "mean_absolute_difference_as_percent_of_the_mean_size": 10.7, "mean_absolute_difference_in_changes_between_members_as_percent_of_their_mean_size": 27.8}, "rev-vdW-DF2 against r²SCAN+rVV10": {"on_each_member's_sign": {"agree": 3, "disagree": 0}, "on_each_pair's_order": {"agree": 3, "disagree": 0}, "mean_difference": -0.0833, "mean_absolute_difference_as_percent_of_the_mean_size": 2.7, "mean_absolute_difference_in_changes_between_members_as_percent_of_their_mean_size": 94.4}, "CCSD(T) on a cluster against r²SCAN+rVV10": {"on_each_member's_sign": {"agree": 3, "disagree": 0}, "on_each_pair's_order": {"agree": 2, "disagree": 0, "too_close_to_tell": 1}, "mean_difference": 0.457, "mean_absolute_difference_as_percent_of_the_mean_size": 13.6, "mean_absolute_difference_in_changes_between_members_as_percent_of_their_mean_size": 27.8}, "RPBE against r²SCAN+rVV10": {"on_each_member's_sign": {"agree": 3, "disagree": 0}, "on_each_pair's_order": {"agree": 2, "disagree": 1}, "mean_difference": 0.41, "mean_absolute_difference_as_percent_of_the_mean_size": 12.2, "mean_absolute_difference_in_changes_between_members_as_percent_of_their_mean_size": 266.7}, "ωB97M-V on a cluster against r²SCAN+rVV10": {"on_each_member's_sign": {"agree": 3, "disagree": 0}, "on_each_pair's_order": {"agree": 3, "disagree": 0}, "mean_difference": 0.267, "mean_absolute_difference_as_percent_of_the_mean_size": 7.9, "mean_absolute_difference_in_changes_between_members_as_percent_of_their_mean_size": 5.6}}}, {"quantity": "the largest rise on the whole way from the reactants to the products, any desorption included, in eV", "methods_and_checks": ["Plane-wave PAW DFT on slabs in VASP 6.6.1, with no zero-point terms. A learned potential proposed the structures, r²SCAN+rVV10 converged them, and any other method is a single point on those. Where 17 saddles from the same search were set against experiments, mostly for small molecules on silicon and metals, r²SCAN+rVV10's energy from the gas was off by 0.38 eV on average (70% of their mean size), and too low in 16. Against seven measured activation energies of eliminations from silanes, halodisilanes and germanes in the gas, r²SCAN+rVV10 with zero-point terms was off by 0.18 eV on average (8%), and missed our mark on the changes between like reactions (0.28 eV off, or about 100% of their mean size). On those molecules ωB97M-V (7%) and CCSD(T) (5%) met our marks. The highest step of one atom's removal didn't predict the measured activation energies of eight whole etches of Si and SiO₂, and missed our mark. Three of those, all by halogens or their atoms, had a stage for which no path to a stable product was found, and the other five were off by 0.8 eV on average (about 80%). These checks, and any counts of repeated searches, are from calculations in our DFT code, another code. The quickest 26 of 28 steps that were searched afresh in both codes had the same sort of outcome, though in one a search found only a part of the path. Their r²SCAN+rVV10 barriers and other energies differed by a mean 0.018 eV (under 2%), and by at most 0.05 eV but for two reaction energies (0.13 and 0.28 eV), whose searches probably found different products. The other 2 weren't compared. RPBE has no dispersion term, so can put a state that dispersion binds, as it does a large adsorbed molecule, far too high. The methods' agreement is therefore also counted without it. A value “on a cluster” is a hybrid's on the slab, corrected to the named method on a cluster that is cut from it, and so isn't independent of that hybrid's."], "members": [{"member": "0, (*O)₃SiF, bond to *O (a back bond)", "r²SCAN+rVV10": 3.37, "CCSD(T) on a cluster": 3.85, "HSE06-D3(BJ)": 3.7, "rev-vdW-DF2": 3.21, "RPBE": 3.72, "ωB97M-V on a cluster": 3.64}, {"member": "1, (*O)₂SiF₂, bond to *O (a back bond)", "r²SCAN+rVV10": 3.26, "CCSD(T) on a cluster": 3.72, "HSE06-D3(BJ)": 3.63, "rev-vdW-DF2": 3.16, "RPBE": 3.85, "ωB97M-V on a cluster": 3.53}, {"member": "2, (*O)SiF₃, bond to *O (a back bond)", "r²SCAN+rVV10": 3.44, "CCSD(T) on a cluster": 3.87, "HSE06-D3(BJ)": 3.82, "rev-vdW-DF2": 3.45, "RPBE": 4.43, "ωB97M-V on a cluster": 3.7}], "agreement": {"margin": 0.03, "all methods but CCSD(T) on a cluster and RPBE and ωB97M-V on a cluster": {"on_each_member's_sign": {"agree": 3, "disagree": 0}, "on_each_pair's_order": {"agree": 3, "disagree": 0}}, "all methods": {"on_each_member's_sign": {"agree": 3, "disagree": 0}, "on_each_pair's_order": {"agree": 1, "disagree": 1, "too_close_to_tell": 1}}, "HSE06-D3(BJ) against r²SCAN+rVV10": {"on_each_member's_sign": {"agree": 3, "disagree": 0}, "on_each_pair's_order": {"agree": 3, "disagree": 0}, "mean_difference": 0.36, "mean_absolute_difference_as_percent_of_the_mean_size": 10.7, "mean_absolute_difference_in_changes_between_members_as_percent_of_their_mean_size": 27.8}, "rev-vdW-DF2 against r²SCAN+rVV10": {"on_each_member's_sign": {"agree": 3, "disagree": 0}, "on_each_pair's_order": {"agree": 3, "disagree": 0}, "mean_difference": -0.0833, "mean_absolute_difference_as_percent_of_the_mean_size": 2.7, "mean_absolute_difference_in_changes_between_members_as_percent_of_their_mean_size": 94.4}, "CCSD(T) on a cluster against r²SCAN+rVV10": {"on_each_member's_sign": {"agree": 3, "disagree": 0}, "on_each_pair's_order": {"agree": 2, "disagree": 0, "too_close_to_tell": 1}, "mean_difference": 0.457, "mean_absolute_difference_as_percent_of_the_mean_size": 13.6, "mean_absolute_difference_in_changes_between_members_as_percent_of_their_mean_size": 27.8}, "RPBE against r²SCAN+rVV10": {"on_each_member's_sign": {"agree": 3, "disagree": 0}, "on_each_pair's_order": {"agree": 2, "disagree": 1}, "mean_difference": 0.643, "mean_absolute_difference_as_percent_of_the_mean_size": 19.2, "mean_absolute_difference_in_changes_between_members_as_percent_of_their_mean_size": 355.6}, "ωB97M-V on a cluster against r²SCAN+rVV10": {"on_each_member's_sign": {"agree": 3, "disagree": 0}, "on_each_pair's_order": {"agree": 3, "disagree": 0}, "mean_difference": 0.267, "mean_absolute_difference_as_percent_of_the_mean_size": 7.9, "mean_absolute_difference_in_changes_between_members_as_percent_of_their_mean_size": 5.6}}}, {"quantity": "the saddle's energy from the gas, in eV", "methods_and_checks": ["Plane-wave PAW DFT on slabs in VASP 6.6.1, with no zero-point terms. A learned potential proposed the structures, r²SCAN+rVV10 converged them, and any other method is a single point on those. Where 17 saddles from the same search were set against experiments, mostly for small molecules on silicon and metals, r²SCAN+rVV10's energy from the gas was off by 0.38 eV on average (70% of their mean size), and too low in 16. Against seven measured activation energies of eliminations from silanes, halodisilanes and germanes in the gas, r²SCAN+rVV10 with zero-point terms was off by 0.18 eV on average (8%), and missed our mark on the changes between like reactions (0.28 eV off, or about 100% of their mean size). On those molecules ωB97M-V (7%) and CCSD(T) (5%) met our marks. The highest step of one atom's removal didn't predict the measured activation energies of eight whole etches of Si and SiO₂, and missed our mark. Three of those, all by halogens or their atoms, had a stage for which no path to a stable product was found, and the other five were off by 0.8 eV on average (about 80%). These checks, and any counts of repeated searches, are from calculations in our DFT code, another code. The quickest 26 of 28 steps that were searched afresh in both codes had the same sort of outcome, though in one a search found only a part of the path. Their r²SCAN+rVV10 barriers and other energies differed by a mean 0.018 eV (under 2%), and by at most 0.05 eV but for two reaction energies (0.13 and 0.28 eV), whose searches probably found different products. The other 2 weren't compared. RPBE has no dispersion term, so can put a state that dispersion binds, as it does a large adsorbed molecule, far too high. The methods' agreement is therefore also counted without it. A value “on a cluster” is a hybrid's on the slab, corrected to the named method on a cluster that is cut from it, and so isn't independent of that hybrid's."], "members": [{"member": "0, (*O)₃SiF, bond to *O (a back bond)", "r²SCAN+rVV10": 3.13, "CCSD(T) on a cluster": 3.69, "HSE06-D3(BJ)": 3.56, "rev-vdW-DF2": 3.04, "RPBE": 3.72, "ωB97M-V on a cluster": 3.47}, {"member": "1, (*O)₂SiF₂, bond to *O (a back bond)", "r²SCAN+rVV10": 3.0, "CCSD(T) on a cluster": 3.56, "HSE06-D3(BJ)": 3.49, "rev-vdW-DF2": 2.99, "RPBE": 3.85, "ωB97M-V on a cluster": 3.36}, {"member": "2, (*O)SiF₃, bond to *O (a back bond)", "r²SCAN+rVV10": 3.2, "CCSD(T) on a cluster": 3.77, "HSE06-D3(BJ)": 3.73, "rev-vdW-DF2": 3.32, "RPBE": 4.43, "ωB97M-V on a cluster": 3.6}], "agreement": {"margin": 0.03, "all methods but CCSD(T) on a cluster and RPBE and ωB97M-V on a cluster": {"on_each_member's_sign": {"agree": 3, "disagree": 0}, "on_each_pair's_order": {"agree": 3, "disagree": 0}}, "all methods": {"on_each_member's_sign": {"agree": 3, "disagree": 0}, "on_each_pair's_order": {"agree": 2, "disagree": 1}}, "HSE06-D3(BJ) against r²SCAN+rVV10": {"on_each_member's_sign": {"agree": 3, "disagree": 0}, "on_each_pair's_order": {"agree": 3, "disagree": 0}, "mean_difference": 0.483, "mean_absolute_difference_as_percent_of_the_mean_size": 15.5, "mean_absolute_difference_in_changes_between_members_as_percent_of_their_mean_size": 50.0}, "rev-vdW-DF2 against r²SCAN+rVV10": {"on_each_member's_sign": {"agree": 3, "disagree": 0}, "on_each_pair's_order": {"agree": 3, "disagree": 0}, "mean_difference": 0.00667, "mean_absolute_difference_as_percent_of_the_mean_size": 2.4, "mean_absolute_difference_in_changes_between_members_as_percent_of_their_mean_size": 105.0}, "CCSD(T) on a cluster against r²SCAN+rVV10": {"on_each_member's_sign": {"agree": 3, "disagree": 0}, "on_each_pair's_order": {"agree": 3, "disagree": 0}, "mean_difference": 0.563, "mean_absolute_difference_as_percent_of_the_mean_size": 18.1, "mean_absolute_difference_in_changes_between_members_as_percent_of_their_mean_size": 5.0}, "RPBE against r²SCAN+rVV10": {"on_each_member's_sign": {"agree": 3, "disagree": 0}, "on_each_pair's_order": {"agree": 2, "disagree": 1}, "mean_difference": 0.89, "mean_absolute_difference_as_percent_of_the_mean_size": 28.6, "mean_absolute_difference_in_changes_between_members_as_percent_of_their_mean_size": 320.0}, "ωB97M-V on a cluster against r²SCAN+rVV10": {"on_each_member's_sign": {"agree": 3, "disagree": 0}, "on_each_pair's_order": {"agree": 3, "disagree": 0}, "mean_difference": 0.367, "mean_absolute_difference_as_percent_of_the_mean_size": 11.8, "mean_absolute_difference_in_changes_between_members_as_percent_of_their_mean_size": 30.0}}}, {"quantity": "the adsorption energy, in eV", "methods_and_checks": ["Plane-wave PAW DFT on slabs in VASP 6.6.1, with no zero-point terms. A learned potential proposed the structures, r²SCAN+rVV10 converged them, and any other method is a single point on those. Where 17 saddles from the same search were set against experiments, mostly for small molecules on silicon and metals, r²SCAN+rVV10's energy from the gas was off by 0.38 eV on average (70% of their mean size), and too low in 16. Against seven measured activation energies of eliminations from silanes, halodisilanes and germanes in the gas, r²SCAN+rVV10 with zero-point terms was off by 0.18 eV on average (8%), and missed our mark on the changes between like reactions (0.28 eV off, or about 100% of their mean size). On those molecules ωB97M-V (7%) and CCSD(T) (5%) met our marks. The highest step of one atom's removal didn't predict the measured activation energies of eight whole etches of Si and SiO₂, and missed our mark. Three of those, all by halogens or their atoms, had a stage for which no path to a stable product was found, and the other five were off by 0.8 eV on average (about 80%). These checks, and any counts of repeated searches, are from calculations in our DFT code, another code. The quickest 26 of 28 steps that were searched afresh in both codes had the same sort of outcome, though in one a search found only a part of the path. Their r²SCAN+rVV10 barriers and other energies differed by a mean 0.018 eV (under 2%), and by at most 0.05 eV but for two reaction energies (0.13 and 0.28 eV), whose searches probably found different products. The other 2 weren't compared. RPBE has no dispersion term, so can put a state that dispersion binds, as it does a large adsorbed molecule, far too high. The methods' agreement is therefore also counted without it. A value “on a cluster” is a hybrid's on the slab, corrected to the named method on a cluster that is cut from it, and so isn't independent of that hybrid's."], "members": [{"member": "0, (*O)₃SiF, bond to *O (a back bond)", "r²SCAN+rVV10": -0.24, "CCSD(T) on a cluster": -0.15, "HSE06-D3(BJ)": -0.14, "rev-vdW-DF2": -0.17, "RPBE": 0.16, "ωB97M-V on a cluster": -0.16}, {"member": "1, (*O)₂SiF₂, bond to *O (a back bond)", "r²SCAN+rVV10": -0.26, "CCSD(T) on a cluster": -0.16, "HSE06-D3(BJ)": -0.14, "rev-vdW-DF2": -0.17, "RPBE": 0.21, "ωB97M-V on a cluster": -0.17}, {"member": "2, (*O)SiF₃, bond to *O (a back bond)", "r²SCAN+rVV10": -0.24, "CCSD(T) on a cluster": -0.1, "HSE06-D3(BJ)": -0.09, "rev-vdW-DF2": -0.13, "RPBE": 0.32, "ωB97M-V on a cluster": -0.11}], "agreement": {"margin": 0.03, "all methods but CCSD(T) on a cluster and RPBE and ωB97M-V on a cluster": {"on_each_member's_sign": {"agree": 3, "disagree": 0}, "on_each_pair's_order": {"agree": 0, "disagree": 0, "too_close_to_tell": 3}}, "all methods": {"on_each_member's_sign": {"agree": 0, "disagree": 3}, "on_each_pair's_order": {"agree": 0, "disagree": 0, "too_close_to_tell": 3}}, "HSE06-D3(BJ) against r²SCAN+rVV10": {"on_each_member's_sign": {"agree": 3, "disagree": 0}, "on_each_pair's_order": {"agree": 0, "disagree": 0, "too_close_to_tell": 3}, "mean_difference": 0.123, "mean_absolute_difference_as_percent_of_the_mean_size": 50.0, "mean_absolute_difference_in_changes_between_members_as_percent_of_their_mean_size": null}, "rev-vdW-DF2 against r²SCAN+rVV10": {"on_each_member's_sign": {"agree": 3, "disagree": 0}, "on_each_pair's_order": {"agree": 0, "disagree": 0, "too_close_to_tell": 3}, "mean_difference": 0.09, "mean_absolute_difference_as_percent_of_the_mean_size": 36.5, "mean_absolute_difference_in_changes_between_members_as_percent_of_their_mean_size": null}, "CCSD(T) on a cluster against r²SCAN+rVV10": {"on_each_member's_sign": {"agree": 3, "disagree": 0}, "on_each_pair's_order": {"agree": 0, "disagree": 0, "too_close_to_tell": 3}, "mean_difference": 0.11, "mean_absolute_difference_as_percent_of_the_mean_size": 44.6, "mean_absolute_difference_in_changes_between_members_as_percent_of_their_mean_size": null}, "RPBE against r²SCAN+rVV10": {"on_each_member's_sign": {"agree": 0, "disagree": 3}, "on_each_pair's_order": {"agree": 0, "disagree": 0, "too_close_to_tell": 3}, "mean_difference": 0.477, "mean_absolute_difference_as_percent_of_the_mean_size": 193.2, "mean_absolute_difference_in_changes_between_members_as_percent_of_their_mean_size": null}, "ωB97M-V on a cluster against r²SCAN+rVV10": {"on_each_member's_sign": {"agree": 3, "disagree": 0}, "on_each_pair's_order": {"agree": 0, "disagree": 0, "too_close_to_tell": 3}, "mean_difference": 0.1, "mean_absolute_difference_as_percent_of_the_mean_size": 40.5, "mean_absolute_difference_in_changes_between_members_as_percent_of_their_mean_size": null}}}, {"quantity": "the reaction energy, in eV", "methods_and_checks": ["Plane-wave PAW DFT on slabs in VASP 6.6.1, with no zero-point terms. A learned potential proposed the structures, r²SCAN+rVV10 converged them, and any other method is a single point on those. Where 17 saddles from the same search were set against experiments, mostly for small molecules on silicon and metals, r²SCAN+rVV10's energy from the gas was off by 0.38 eV on average (70% of their mean size), and too low in 16. Against seven measured activation energies of eliminations from silanes, halodisilanes and germanes in the gas, r²SCAN+rVV10 with zero-point terms was off by 0.18 eV on average (8%), and missed our mark on the changes between like reactions (0.28 eV off, or about 100% of their mean size). On those molecules ωB97M-V (7%) and CCSD(T) (5%) met our marks. The highest step of one atom's removal didn't predict the measured activation energies of eight whole etches of Si and SiO₂, and missed our mark. Three of those, all by halogens or their atoms, had a stage for which no path to a stable product was found, and the other five were off by 0.8 eV on average (about 80%). These checks, and any counts of repeated searches, are from calculations in our DFT code, another code. The quickest 26 of 28 steps that were searched afresh in both codes had the same sort of outcome, though in one a search found only a part of the path. Their r²SCAN+rVV10 barriers and other energies differed by a mean 0.018 eV (under 2%), and by at most 0.05 eV but for two reaction energies (0.13 and 0.28 eV), whose searches probably found different products. The other 2 weren't compared. RPBE has no dispersion term, so can put a state that dispersion binds, as it does a large adsorbed molecule, far too high. The methods' agreement is therefore also counted without it. A value “on a cluster” is a hybrid's on the slab, corrected to the named method on a cluster that is cut from it, and so isn't independent of that hybrid's."], "members": [{"member": "0, (*O)₃SiF, bond to *O (a back bond)", "r²SCAN+rVV10": 0.38, "CCSD(T) on a cluster": 0.56, "HSE06-D3(BJ)": 0.64, "rev-vdW-DF2": 0.58, "RPBE": 1.47, "ωB97M-V on a cluster": 0.56}, {"member": "1, (*O)₂SiF₂, bond to *O (a back bond)", "note": "It's to the lowest product found, which is at another bond or site than the path. The path's own is +0.44 eV in r²SCAN+rVV10.", "r²SCAN+rVV10": -0.12, "HSE06-D3(BJ)": 0.22, "rev-vdW-DF2": 0.06, "RPBE": 0.95}, {"member": "2, (*O)SiF₃, bond to *O (a back bond)", "r²SCAN+rVV10": -0.04, "CCSD(T) on a cluster": 0.01, "HSE06-D3(BJ)": 0.06, "rev-vdW-DF2": -0.08, "RPBE": -0.12, "ωB97M-V on a cluster": 0.03}], "agreement": {"margin": 0.03, "all methods but CCSD(T) on a cluster and RPBE and ωB97M-V on a cluster": {"on_each_member's_sign": {"agree": 1, "disagree": 2}, "on_each_pair's_order": {"agree": 2, "disagree": 1}}, "all methods": {"on_each_member's_sign": {"agree": 1, "disagree": 2}, "on_each_pair's_order": {"agree": 2, "disagree": 1}}, "HSE06-D3(BJ) against r²SCAN+rVV10": {"on_each_member's_sign": {"agree": 1, "disagree": 2}, "on_each_pair's_order": {"agree": 2, "disagree": 1}, "mean_difference": 0.233, "mean_absolute_difference_as_percent_of_the_mean_size": 129.6, "mean_absolute_difference_in_changes_between_members_as_percent_of_their_mean_size": 48.0}, "rev-vdW-DF2 against r²SCAN+rVV10": {"on_each_member's_sign": {"agree": 2, "disagree": 1}, "on_each_pair's_order": {"agree": 2, "disagree": 1}, "mean_difference": 0.113, "mean_absolute_difference_as_percent_of_the_mean_size": 77.8, "mean_absolute_difference_in_changes_between_members_as_percent_of_their_mean_size": 48.0}, "RPBE against r²SCAN+rVV10": {"on_each_member's_sign": {"agree": 2, "disagree": 1}, "on_each_pair's_order": {"agree": 2, "disagree": 1}, "mean_difference": 0.693, "mean_absolute_difference_as_percent_of_the_mean_size": 414.8, "mean_absolute_difference_in_changes_between_members_as_percent_of_their_mean_size": 234.0}, "CCSD(T) on a cluster against r²SCAN+rVV10": {"on_each_member's_sign": {"agree": 1, "disagree": 0, "too_close_to_tell": 1}, "on_each_pair's_order": {"agree": 1, "disagree": 0}, "mean_difference": 0.115, "mean_absolute_difference_as_percent_of_the_mean_size": 54.8, "mean_absolute_difference_in_changes_between_members_as_percent_of_their_mean_size": 31.0}, "ωB97M-V on a cluster against r²SCAN+rVV10": {"on_each_member's_sign": {"agree": 1, "disagree": 0, "too_close_to_tell": 1}, "on_each_pair's_order": {"agree": 1, "disagree": 0}, "mean_difference": 0.125, "mean_absolute_difference_as_percent_of_the_mean_size": 59.5, "mean_absolute_difference_in_changes_between_members_as_percent_of_their_mean_size": 26.2}}}]}